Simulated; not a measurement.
{"formula": "Ca5Mg2Ni2", "space_group": "Cmce", "property": "plasma frequency and Fermi velocity", "method": {"name": "r²SCAN", "program": "The DFT code and BoltzTraP2 26.3.1", "known_error": "In our tests on 28 metals, its plasma frequencies missed the measured ones by 13% in the median and were mostly too high, most of all in the magnets Fe and FeSn, at 1.7 and 2.6 times the measured."}, "notes": ["BoltzTraP2 interpolated the bands from 1368 irreducible k-points. The sums over the Fermi surface are at 300 K, without spin–orbit coupling. The plasma frequency is Drude's, unscreened. All electrons are taken to have one mean free path λ, which isn't calculated. Correlations that make electrons heavier are left out."], "structure": {"cell": {"a": 18.265, "b": 7.433, "c": 7.487}, "sites": [["Ca", "4a", 0, 0, 0], ["Ca", "16g", 0.1118, 0.1794, 0.3203], ["Mg", "8d", 0.2298, 0, 0], ["Ni", "8f", 0, 0.1066, 0.608]], "relaxed_in": "r²SCAN", "starting_structure": "a calculated one from the Alexandria database"}, "values": {"plasma_frequency_eV": 2.79, "rms_fermi_velocity_1e5_m_per_s": 3.89, "resistivity_times_mean_free_path_1e-16_ohm_m2": 26.3, "lowest_plasma_frequency_eV": 2.32, "highest_plasma_frequency_eV": 3.01, "resistivity_times_mean_free_path_along_best_axis_1e-16_ohm_m2": 23.0, "resistivity_times_mean_free_path_along_worst_axis_1e-16_ohm_m2": 33.2}, "ground_state": {"method": "r²SCAN", "program": "dft", "energy_above_hull_meV_per_atom": 106, "magnetic_order": "none"}, "notes_on_the_results": {"notes": ["The plasma frequency is 3.01 eV along c, 2.98 along b and 2.32 along a, with a root mean square of 2.79. On their own k-mesh, these sums have 0.56 states per eV and atom at the Fermi level.", "The resistivity times λ is 23.0 × 10⁻¹⁶ Ω m² along c, 24.7 along b and 33.2 along a, with a harmonic mean of 26.3."]}, "run_times": {"this_property": ["r²SCAN single point with band energies, 10 runs (18 atoms, 120 k-points): from 21 s (bands at 80 k-points) to 2.1 min (bands at 684 k-points) on 16 vCPUs, summing to 9.1 min.", "BoltzTraP2, band interpolation and Boltzmann transport, 5 runs (18 atoms, 10 bands): from 2 s (37 irreducible k-points) to 14 s (1,368 irreducible k-points) on 4 vCPUs (AMD EPYC), summing to 28 s.", "Together these used 2.5 vCPU-hours."]}}